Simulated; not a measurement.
{"fragment": "SiI3", "formula": "SiI3", "face": "Mo₃Si(110)", "about": "Part of a network of reactions for the thermal atomic layer deposition of Mo3Si on itself. The slab was cut from the crystal at rev-vdW-DF2's lattice (a = 4.891 Å), and is 6.7 Å thick, with its lowest 44% of atoms held and Si outermost. In rev-vdW-DF2 it had the lowest surface energy of 15 endings of 5 low-index faces that aren't polar, each in its smallest cell, at chemical potentials midway between those of the film's equilibria with its two neighbouring solids. In rev-vdW-DF2's tests of this slab with Cl, CO and an adatom, a finer k-mesh than the energies' moved an energy of adsorption by up to 0.008 eV (0.5%), a wider cell (where the site was the same) by 0.005 eV (0.3%), and more held layers by 0.05 eV (3.1%), where the percentages are of those energies' mean size.", "method": "Plane-wave PAW DFT. rev-vdW-DF2 made the structures and vibrations, from starts that learned potentials proposed, and r²SCAN+rVV10, optB88-vdW and RPBE are single points on those structures. optB88-vdW is close kin to rev-vdW-DF2, so their agreement shows little, and RPBE has no dispersion, so it binds large fragments too weakly. A star marks what is adsorbed. Each fragment is alone in its cell on a clean face, where a film that grows is crowded and rough. Energies are electronic, with no zero-point energy unless they say so. The slab is Mo48Si24, with its lowest 32 atoms held, in a cell of 1.35 nm² by 22.5 Å, with a dipole correction. Its k-mesh is 2×2 shifted for structures and 3×3 shifted for energies, which are extrapolated from a Gaussian smearing of 0.2 eV. Each energy had a search for lower electronic states. rev-vdW-DF2's also tested for a magnet, and the other methods have spin only where it found one. Free molecules and solids were relaxed in rev-vdW-DF2 too, in cells and meshes of their own, and each method has one cutoff for them and the slab. Atoms count as bonded within 1.22 times the sum of their covalent radii plus 0.1 Å, and hollows of different stacking aren't told apart. Wavenumbers are with the slab held still, so by the reduced mass the stretch of a bond to one of its atoms is too low, by up to about half where that atom is much the lighter.", "search": "The learned potential PET-MAD relaxed 112 starts, which were made by docking it at random sites. It then tried 64 changes to the lowest. Another learned potential relaxed 144 more starts. DFT relaxed 2 of the proposed structures.", "known_errors": ["Against 9 binding energies of H, O and small molecules on Ru, Rh and Ir, derived from measurements, the mean absolute error was 0.33 eV (29% of the mean size) in rev-vdW-DF2, 0.49 (43%) in r²SCAN+rVV10, 0.33 (29%) in optB88-vdW and 0.29 (25%) in RPBE. In rev-vdW-DF2, all of them were too strong. RPBE's error is mostly that of NH₃ and two alkanes, which it binds too weakly or not at all. In rev-vdW-DF2, 7 differences between them of over 0.2 eV (0.61 on average) were 25% off, and 100% had the right sign. So rev-vdW-DF2 missed our pass mark (0.2 eV and 25%, with differences under 50% off and 85% right in sign). Trends between faces are barely tested. No measured case had a halogen, a precursor or a large ligand, or was on Mo or a compound.", "A random 75 early fragments were searched again, about three times as hard and from another seed. In rev-vdW-DF2 that found a state over 0.1 eV lower (3% of a mean formation energy) in 6 of them, by at most 0.8 eV. The larger ones among them had had about 50 to 65 starts on PET-MAD, where later ones have 112."], "first_starts_that_became_something_else_on_PET-MAD": {"3 I* + Si*": 14, "SiI2* + I*": 10, "SiI* + 2 I*": 10}, "formation_energy_eV": {"reaction": "3 HI(g) + SiH4(g) → SiI3* + 3.5 H2(g)", "rev-vdW-DF2": -4.35, "r²SCAN+rVV10": -4.32, "optB88-vdW": -4.39, "RPBE": -2.88, "range": "1.51 eV, 38% of their mean size (0.07 eV without RPBE)", "signs": "agree"}, "in_rev-vdW-DF2": {"bonded": "Si to 1 Mo; I to 1 Mo (×2)", "bonds_to_the_slab_Å": {"Si2–Mo(s)": [2.47], "I3–Mo(s)": [2.96], "I4–Mo(s)": [2.96]}, "own_bonds_Å": {"I1–Si2": 2.5, "Si2–I3": 2.68, "Si2–I4": 2.68}, "bader_charge_e": -0.35, "bader_charges_e": {"I1": -0.43, "Si2": 0.77, "I3": -0.34, "I4": -0.34}, "work_function_eV": {"clean": 4.7, "with_it": 4.83}, "d_band_centre_of_the_bonded_atoms_when_clean_eV": -0.28, "largest_move_of_a_slab_atom_Å": 0.13, "wavenumbers_cm-1": "24 27 37 49 69 74 85 88 105 212 259 366", "poses_and_their_eV_above_it_on_the_structures_mesh": [["Si to 1 Mo; I to 1 Mo (×2)", 0.0], ["I to 1 Mo (×3); Si to 1 Si", 0.32]], "structure_Å": "I1 0.00 0.00 3.79; Si2 -0.96 -1.35 1.91; I3 -3.58 -1.46 2.47; I4 -0.18 -3.86 2.47; Mo(s) -0.68 -0.96 -0.51; Mo(s) -3.82 -1.19 -0.47; Mo(s) 0.16 -4.00 -0.47"}, "run_times": ["a search for a fragment's poses with the learned potential PET-MAD (76 atoms): 487 s on 16 vCPUs (AMD EPYC).", "relaxations with a learned potential, and not DFT (76 atoms): 15 s on one shared H100.", "rev-vdW-DF2 relaxation of a slab, 3 runs (72 to 76 atoms): 31 to 105 s each on 16 vCPUs (AMD EPYC).", "rev-vdW-DF2 single point on a slab, with a search for lower electronic states, 3 runs (72 to 76 atoms): 19 to 379 s each on 16 vCPUs (AMD EPYC).", "r²SCAN+rVV10 single point on a slab, with a search for lower electronic states, 2 runs (72 to 76 atoms): 95 to 204 s each on 16 vCPUs (AMD EPYC).", "optB88-vdW single point on a slab, with a search for lower electronic states, 2 runs (72 to 76 atoms): 30 to 63 s each on 16 vCPUs (AMD EPYC).", "RPBE single point on a slab, with a search for lower electronic states, 2 runs (72 to 76 atoms): 39 to 59 s each on 16 vCPUs (AMD EPYC).", "rev-vdW-DF2 force constants of an adsorbate by finite differences in the DFT code (76 atoms): 466 s on 16 vCPUs (AMD EPYC)."]}